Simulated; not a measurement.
{"formula": "Zr3RhO", "space_group": "Cmcm", "property": "plasma frequency and Fermi velocity", "method": {"name": "r²SCAN", "program": "The DFT code and BoltzTraP2 26.3.1", "known_error": "In our tests on 28 metals, its plasma frequencies missed the measured ones by 13% in the median and were mostly too high, most of all in the magnets Fe and FeSn, at 1.7 and 2.6 times the measured."}, "notes": ["BoltzTraP2 interpolated the bands from 551 irreducible k-points. The sums over the Fermi surface are at 300 K, without spin–orbit coupling. The plasma frequency is Drude's, unscreened. All electrons are taken to have one mean free path λ, which isn't calculated. Correlations that make electrons heavier are left out."], "values": {"plasma_frequency_eV": 3.63, "rms_fermi_velocity_1e5_m_per_s": 4.28, "resistivity_times_mean_free_path_1e-16_ohm_m2": 16.5, "lowest_plasma_frequency_eV": 2.7, "highest_plasma_frequency_eV": 4.23, "resistivity_times_mean_free_path_along_best_axis_1e-16_ohm_m2": 12.8, "resistivity_times_mean_free_path_along_worst_axis_1e-16_ohm_m2": 28.7}, "structure": {"cell": {"a": 3.356, "b": 11.194, "c": 8.941}, "sites": [["Zr", "4c", 0, 0.0592, 0.25], ["Zr", "8f", 0, 0.3657, 0.0588], ["Rh", "4c", 0, 0.7533, 0.25], ["O", "4a", 0, 0, 0]], "relaxed_in": "r²SCAN", "starting_structure": "a calculated one from the Alexandria database"}, "ground_state": {"method": "r²SCAN", "program": "dft", "energy_above_hull_meV_per_atom": 0, "magnetic_order": "none"}, "notes_on_the_results": {"notes": ["The plasma frequency is 4.23 eV along a, 3.80 along b and 2.70 along c, with a root mean square of 3.63. On their own k-mesh, these sums have 0.46 states per eV and atom at the Fermi level.", "The resistivity times λ is 12.8 × 10⁻¹⁶ Ω m² along a, 14.7 along b and 28.7 along c, with a harmonic mean of 16.5."]}, "run_times": {"this_property": ["r²SCAN single point with band energies, 5 runs (10 atoms, 288 k-points): from 10 s (bands at 88 k-points) to 19 s (bands at 320 k-points) on 16 vCPUs (AMD EPYC), summing to 73 s.", "BoltzTraP2, band interpolation and Boltzmann transport, 3 runs (10 atoms, 7 bands): from 4 s (88 irreducible k-points) to 5 s (551 irreducible k-points) on 4 vCPUs (AMD EPYC), summing to 14 s.", "Together these used 20 vCPU-minutes."]}}